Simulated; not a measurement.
{"formula": "Au5Si", "space_group": "Cm", "property": "plasma frequency and Fermi velocity", "method": {"name": "r²SCAN", "program": "The DFT code and BoltzTraP2 26.3.1", "known_error": "In our tests on 28 metals, its plasma frequencies missed the measured ones by 13% in the median and were mostly too high, most of all in the magnets Fe and FeSn, at 1.7 and 2.6 times the measured."}, "notes": ["BoltzTraP2 interpolated the bands from 551 irreducible k-points. The sums over the Fermi surface are at 300 K, without spin–orbit coupling. The plasma frequency is Drude's, unscreened. All electrons are taken to have one mean free path λ, which isn't calculated. Correlations that make electrons heavier are left out.", "The remaining notes are on the crystal's structure and ground state.", "Another structure of this formula, one from Alexandria in space group P1, lies 38 meV per atom below the crystal."], "values": {"plasma_frequency_eV": 5.23, "rms_fermi_velocity_1e5_m_per_s": 8.58, "resistivity_times_mean_free_path_1e-16_ohm_m2": 16.3, "lowest_plasma_frequency_eV": 4.91, "highest_plasma_frequency_eV": 5.62, "resistivity_times_mean_free_path_along_best_axis_1e-16_ohm_m2": 13.4, "resistivity_times_mean_free_path_along_worst_axis_1e-16_ohm_m2": 19.7}, "structure": {"cell": {"a": 9.861, "b": 2.883, "c": 7.586, "beta": 101.88}, "sites": [["Au", "2a", 0, 0, 0], ["Au", "2a", 0.0423, 0, 0.405], ["Au", "2a", 0.303, 0, 0.1676], ["Au", "2a", 0.3986, 0, 0.666], ["Au", "2a", 0.6924, 0, 0.83], ["Si", "2a", 0.7506, 0, 0.4234]], "relaxed_in": "r²SCAN", "starting_structure": "a calculated one from the Alexandria database"}, "ground_state": {"method": "r²SCAN", "program": "dft", "energy_above_hull_meV_per_atom": 89, "magnetic_order": "none"}, "notes_on_the_results": {"notes": ["The plasma frequency is 5.62 eV along b, 5.13 at 14° from a and 4.91 at 14° from the normal to the ab plane, with a root mean square of 5.23. On their own k-mesh, these sums have 0.25 states per eV and atom at the Fermi level.", "The resistivity times λ is 13.4 × 10⁻¹⁶ Ω m² along b, 17.2 at 12° from [10−1] and 19.7 at 21° from the normal to the ab plane, with a harmonic mean of 16.3."]}, "run_times": {"this_property": ["r²SCAN single point with band energies, 3 runs (6 atoms, 480 k-points): from 8 s (bands at 551 k-points) to 18 s (bands at 320 k-points) on 16 vCPUs, summing to 37 s.", "BoltzTraP2, band interpolation and Boltzmann transport, 2 runs (6 atoms, 4 bands): 7 s (551 irreducible k-points) and 8 s (208 irreducible k-points) on 4 vCPUs (AMD EPYC).", "Together these used 11 vCPU-minutes."]}}